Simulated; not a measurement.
{"material": "amorphous SiO₂/largely crystalline HfO₂ with an oxide layer of 75% Ca and 25% V", "family": "dipole layers between amorphous silica and largely crystalline hafnia", "design": {"dopant": "Ca", "codopant": "V", "share": 25}, "added_cations_1e14_per_cm2": {"Ca": 5.44, "V": 1.81}, "method": "Learned potentials made this structure. NEP89 quenched the two films, and PET-MAD relaxed them, and then, with every mass set to 25 u, melted the middle of the stack at 5000 K, held it at 3200 K for 4.5 ps, cooled it to 1400 K in 9 ps and then to 100 K, and relaxed it. r²SCAN at 500 eV (PAW, Γ point, dipole correction) then relaxed it for up to 12 steps, towards 0.12 eV/Å. Atoms tagged 0 stayed where the potentials put them, and those tagged 2 moved as one body. The undoped stacks' and crystalline oxides' values were calculated beforehand in the DFT code, with the same PAW files. A threshold shift is the vacuum step of a blank, which is the same stack with a layer of HfO₂, less this stack's.", "check_against_measurements": "This method missed its check: for six elements, differences between mean shifts were 0.32 V off, where 0.25 was allowed and predicting no change gives 0.44. That supports a large change's direction, and not its size. The other quantities are unchecked. No measured shift was compared for Ca. No measured shift was compared for V.", "limits": "There is no silicon channel, gate metal or fixed charge, and the layer was put at the interface by hand. The potentials have no explicit long-range electrostatics. PET-MAD's energies favour large dipoles more than r²SCAN's do, so it probably exaggerates differences between layers. The slab's free faces can set its gap. The melt's height is fixed by an assumed volume for each oxide, which the added thickness mostly repeats.", "note": "This is one small glass. Its step scatters from glass to glass by 0.6 to 1.2 V, depending on the layer, so only the mean of many is a prediction. A state's shares are as the DFT code divides it among the atoms, and another division would give other shares.", "zero_of_the_shifts": "The blank only adds HfO₂ to HfO₂, which should shift nothing, yet its vacuum step lies 0.26 ± 0.05 V from that of the stack with no layer, for an unknown cause. So the zero of these shifts is unsure by about that much, and those from the blank were mostly more negative than the measured ones.", "threshold_shift_of_all_cells_V": {"mean": -0.585, "standard_error": 0.078, "cells": 127, "mean_from_the_stack_with_no_layer": -0.326}, "r2SCAN": {"vacuum_step_hafnia_less_silica_eV": 1.022, "slab_gap_eV": 0.61, "highest_filled_state_shares": {"Si": 0.02, "O": 0.94, "Hf": 0.01, "Ca": 0.02, "V": 0.01}, "lowest_empty_state_shares": {"Si": 0.02, "O": 0.26, "Hf": 0.0, "Ca": 0.0, "V": 0.72}, "threshold_shift_V": -2.935, "largest_force_left_eV_per_angstrom": 0.116, "dopants": {"Ca": {"effective_coordination_number": 4.34, "oxygen_bond_angstrom": 2.31, "share_of_its_oxygens_on_Si": 0.65, "share_of_its_oxygens_on_Hf": 0.39}, "V": {"effective_coordination_number": 3.74, "oxygen_bond_angstrom": 1.694, "share_of_its_oxygens_on_Si": 0.38, "share_of_its_oxygens_on_Hf": 0.38}}, "Si_O_Si_bridges": 40, "oxygens_on_one_Si": 16, "O_O_bonds": 0}, "structure_from_the_learned_potentials": {"cell_angstrom": [10.5, 10.5, 29.0], "elements": "Si Si O O O O Si Si O Si Si Si O O Si O O O O O Si Si Si O Si Si O O Si Si O Si O O O O O Si Si O O O O O O O O O O O Si O Si O O O Si O O O Si O O O O O O O O Si Si O O O O O O O O Hf Hf O Hf Hf O O Hf O O Hf Hf O O O Hf O O O O O O O Hf O O Hf Hf Hf Hf O O Hf Hf O O O Hf Hf O O O O O O Hf O O Hf Hf O O O O Hf O O Hf O O O Hf O Hf O O Ca Ca V O O O O O O O Ca V Ca O Ca O Ca O", "tags": "0101000101110111110101010110000011101111000110111011010110100001100110101222221122222221122112121212111111122221122122211121221212122111112211111111111111111111111", "positions_angstrom": [[0.085, 1.847, 6.329], [0.965, 7.971, 9.3], [5.733, 1.923, 8.992], [0.51, 0.626, 17.776], [9.48, 2.924, 5.698], [9.494, 8.159, 6.269], [8.336, 3.964, 6.325], [1.835, 3.179, 15.956], [6.788, 7.422, 6.039], [3.564, 0.249, 12.613], [6.927, 1.831, 10.103], [5.542, 8.15, 16.382], [6.843, 3.628, 5.75], [2.443, 10.398, 13.646], [4.635, 8.299, 11.296], [3.455, 1.577, 11.709], [6.075, 8.739, 11.907], [8.572, 7.856, 13.648], [8.656, 5.58, 6.22], [0.078, 6.524, 12.701], [0.212, 9.227, 6.62], [10.444, 2.646, 11.57], [4.4, 2.756, 8.597], [9.695, 3.136, 12.886], [8.275, 7.118, 6.701], [8.871, 6.715, 9.6], [4.348, 9.261, 16.401], [4.267, 8.167, 5.258], [3.259, 9.254, 6.008], [3.869, 7.798, 8.376], [1.657, 8.867, 5.897], [5.261, 3.991, 6.011], [6.843, 0.578, 11.136], [8.142, 5.326, 9.906], [3.588, 9.511, 11.494], [4.216, 2.88, 5.386], [0.912, 8.301, 17.628], [6.415, 10.239, 12.481], [8.045, 9.022, 14.666], [3.602, 3.356, 9.853], [1.594, 2.156, 5.78], [10.28, 0.24, 6.133], [2.362, 7.375, 8.804], [4.764, 7.927, 9.73], [0.814, 1.926, 15.569], [8.092, 7.309, 8.321], [8.313, 1.48, 9.283], [0.852, 8.678, 10.706], [7.11, 3.181, 11.008], [3.715, 9.208, 7.578], [7.399, 4.77, 11.216], [10.428, 6.699, 9.176], [5.203, 6.975, 5.937], [5.883, 5.402, 11.257], [8.313, 3.641, 7.905], [7.664, 10.239, 13.514], [9.06, 6.888, 12.469], [0.012, 2.103, 7.931], [9.854, 3.344, 10.168], [4.516, 6.73, 7.377], [3.172, 1.799, 6.057], [5.078, 5.465, 5.311], [3.427, 1.845, 7.668], [8.159, 5.474, 12.48], [10.372, 1.05, 11.535], [3.462, 0.288, 5.501], [4.916, 3.97, 7.623], [5.104, 0.324, 13.197], [3.69, 4.136, 12.35], [9.313, 2.744, 8.799], [3.002, 3.056, 11.334], [0.502, 9.185, 8.239], [8.739, 7.87, 18.199], [4.373, 4.299, 21.93], [1.896, 2.544, 23.687], [4.705, 6.048, 23.741], [9.955, 2.541, 23.742], [1.897, 6.046, 23.688], [5.717, 3.803, 18.095], [9.438, 5.987, 18.035], [3.262, 9.545, 22.214], [7.145, 9.547, 23.686], [5.85, 7.794, 23.316], [0.599, 4.291, 23.317], [4.373, 0.796, 21.93], [1.845, 7.796, 21.729], [0.598, 7.792, 23.316], [6.193, 8.524, 17.843], [8.761, 3.023, 15.929], [0.601, 0.792, 23.317], [8.513, 9.544, 22.214], [9.089, 9.703, 15.65], [5.842, 9.494, 20.046], [9.625, 0.793, 21.929], [4.116, 2.463, 18.167], [7.096, 7.792, 21.729], [3.053, 0.609, 18.097], [1.896, 9.544, 23.687], [3.543, 7.843, 18.533], [7.147, 6.047, 23.689], [5.797, 6.16, 19.597], [3.014, 9.603, 20.136], [7.214, 4.447, 19.425], [2.496, 6.249, 16.879], [3.314, 2.532, 16.31], [1.816, 7.786, 19.612], [1.592, 4.222, 19.546], [3.262, 6.048, 22.215], [5.848, 0.795, 23.317], [4.704, 9.545, 23.741], [7.143, 2.544, 23.686], [4.469, 9.668, 18.575], [9.672, 9.652, 18.25], [9.956, 6.042, 23.739], [1.845, 4.295, 21.731], [6.644, 8.434, 15.215], [8.512, 2.542, 22.215], [8.513, 6.043, 22.214], [4.702, 2.548, 23.742], [8.372, 9.562, 20.027], [5.561, 1.033, 18.418], [1.847, 4.298, 14.839], [9.623, 4.291, 21.93], [7.68, 2.56, 20.122], [3.263, 2.547, 22.214], [7.095, 0.794, 21.73], [0.496, 9.488, 19.794], [5.848, 4.296, 23.318], [9.851, 2.432, 17.519], [7.093, 4.296, 21.731], [8.345, 6.106, 20.099], [1.845, 0.797, 21.729], [9.624, 7.794, 21.927], [7.103, 7.803, 19.568], [1.036, 3.669, 17.373], [0.592, 6.03, 19.294], [7.118, 0.7, 19.631], [2.956, 6.028, 20.13], [4.374, 7.797, 21.928], [9.955, 9.542, 23.741], [1.622, 0.76, 19.587], [9.14, 4.02, 18.599], [4.268, 5.978, 18.301], [8.506, 0.844, 18.134], [5.171, 6.564, 16.499], [1.713, 8.206, 12.771], [9.457, 1.423, 14.391], [1.268, 7.163, 16.321], [10.271, 6.187, 16.178], [3.969, 7.102, 12.221], [0.53, 2.481, 19.665], [8.723, 7.624, 10.974], [3.109, 2.415, 20.016], [1.682, 8.083, 14.987], [5.545, 5.29, 13.932], [9.537, 10.041, 10.381], [4.737, 5.478, 12.562], [2.26, 10.481, 15.954], [1.451, 3.274, 11.488], [6.648, 4.5, 16.07], [7.54, 5.616, 17.634], [10.337, 4.756, 14.274], [3.229, 4.291, 18.381]]}, "structure_after_r2SCAN": {"cell_angstrom": [10.5, 10.5, 29.0], "elements": "Si Si O O O O Si Si O Si Si Si O O Si O O O O O Si Si Si O Si Si O O Si Si O Si O O O O O Si Si O O O O O O O O O O O Si O Si O O O Si O O O Si O O O O O O O O Si Si O O O O O O O O Hf Hf O Hf Hf O O Hf O O Hf Hf O O O Hf O O O O O O O Hf O O Hf Hf Hf Hf O O Hf Hf O O O Hf Hf O O O O O O Hf O O Hf Hf O O O O Hf O O Hf O O O Hf O Hf O O Ca Ca V O O O O O O O Ca V Ca O Ca O Ca O", "tags": "0101000101110111110101010110000011101111000110111011010110100001100110101222221122222221122112121212111111122221122122211121221212122111112211111111111111111111111", "positions_angstrom": [[0.085, 1.847, 6.329], [0.956, 7.969, 9.304], [5.733, 1.923, 8.992], [0.184, 0.814, 17.541], [9.48, 2.924, 5.698], [9.494, 8.159, 6.269], [8.336, 3.964, 6.325], [1.683, 3.277, 15.651], [6.788, 7.422, 6.039], [3.471, 0.206, 12.412], [6.933, 1.829, 10.089], [5.226, 8.341, 16.162], [6.843, 3.628, 5.75], [2.36, 10.347, 13.438], [4.624, 8.22, 11.263], [3.298, 1.474, 11.433], [6.031, 8.716, 11.894], [8.431, 7.936, 13.623], [8.656, 5.58, 6.22], [-0.039, 6.565, 12.694], [0.212, 9.227, 6.62], [10.421, 2.718, 11.545], [4.4, 2.756, 8.597], [9.544, 3.222, 12.764], [8.275, 7.118, 6.701], [8.851, 6.725, 9.616], [4.075, 9.488, 16.148], [4.267, 8.167, 5.258], [3.259, 9.254, 6.008], [3.869, 7.798, 8.376], [1.657, 8.867, 5.897], [5.261, 3.991, 6.011], [6.828, 0.53, 11.043], [8.118, 5.337, 9.924], [3.56, 9.419, 11.366], [4.216, 2.88, 5.386], [0.5, 8.407, 17.485], [6.336, 10.246, 12.395], [7.856, 9.105, 14.609], [3.584, 3.407, 9.816], [1.594, 2.156, 5.78], [10.28, 0.24, 6.133], [2.362, 7.375, 8.804], [4.8, 7.859, 9.699], [0.824, 1.988, 15.097], [8.092, 7.309, 8.321], [8.323, 1.487, 9.272], [0.829, 8.682, 10.702], [7.122, 3.164, 11.003], [3.715, 9.208, 7.578], [7.366, 4.765, 11.224], [10.411, 6.703, 9.187], [5.203, 6.975, 5.937], [5.813, 5.312, 11.224], [8.313, 3.641, 7.905], [7.572, 10.315, 13.433], [8.953, 6.953, 12.478], [0.012, 2.103, 7.931], [9.88, 3.398, 10.116], [4.516, 6.73, 7.377], [3.172, 1.799, 6.057], [5.078, 5.465, 5.311], [3.427, 1.845, 7.668], [8.043, 5.542, 12.488], [10.351, 1.121, 11.51], [3.462, 0.288, 5.501], [4.916, 3.97, 7.623], [5.003, 0.391, 12.998], [3.765, 3.932, 12.364], [9.313, 2.744, 8.799], [2.96, 3.018, 11.272], [0.502, 9.185, 8.239], [8.344, 8.073, 17.988], [4.042, 4.493, 21.713], [1.566, 2.738, 23.471], [4.375, 6.243, 23.525], [9.624, 2.736, 23.525], [1.566, 6.24, 23.472], [5.492, 3.861, 17.928], [9.075, 6.221, 17.866], [2.932, 9.74, 21.998], [6.814, 9.742, 23.469], [5.52, 7.989, 23.099], [0.268, 4.485, 23.1], [4.042, 0.991, 21.714], [1.514, 7.991, 21.512], [0.267, 7.987, 23.099], [5.827, 8.676, 17.647], [8.618, 3.115, 15.736], [0.27, 0.986, 23.101], [8.183, 9.739, 21.998], [8.852, 9.782, 15.64], [5.503, 9.682, 19.845], [9.294, 0.988, 21.713], [3.822, 2.648, 17.957], [6.765, 7.986, 21.512], [2.731, 0.812, 17.877], [1.566, 9.738, 23.471], [3.146, 8.056, 18.271], [6.816, 6.242, 23.472], [5.472, 6.34, 19.321], [2.691, 9.797, 19.912], [6.892, 4.621, 19.237], [2.129, 6.441, 16.604], [3.185, 2.718, 16.058], [1.469, 7.971, 19.414], [1.35, 4.419, 19.346], [2.931, 6.242, 21.998], [5.517, 0.989, 23.1], [4.374, 9.739, 23.525], [6.812, 2.738, 23.47], [4.144, 9.863, 18.371], [9.324, 9.839, 18.022], [9.625, 6.237, 23.523], [1.514, 4.49, 21.515], [6.392, 8.599, 15.042], [8.181, 2.736, 21.999], [8.182, 6.237, 21.998], [4.372, 2.743, 23.526], [8.038, 9.763, 19.805], [5.241, 1.186, 18.208], [1.679, 4.47, 14.601], [9.292, 4.485, 21.714], [7.396, 2.741, 19.914], [2.932, 2.742, 21.998], [6.764, 0.989, 21.514], [0.173, 9.69, 19.577], [5.517, 4.491, 23.101], [9.566, 2.624, 17.476], [6.762, 4.491, 21.515], [8.012, 6.315, 19.864], [1.515, 0.992, 21.513], [9.293, 7.988, 21.711], [6.747, 8.006, 19.381], [0.806, 3.689, 17.049], [0.287, 6.17, 19.063], [6.793, 0.894, 19.429], [2.642, 6.227, 19.896], [4.043, 7.991, 21.711], [9.624, 9.737, 23.524], [1.307, 0.937, 19.373], [8.828, 4.228, 18.423], [3.934, 6.224, 18.036], [8.174, 1.044, 17.922], [4.782, 6.788, 16.227], [1.693, 8.122, 12.752], [9.348, 1.488, 14.282], [0.872, 7.355, 16.135], [9.907, 6.346, 15.985], [3.95, 7.009, 12.161], [0.224, 2.684, 19.423], [8.662, 7.66, 10.959], [2.784, 2.634, 19.795], [1.239, 8.385, 14.86], [5.532, 5.237, 13.883], [9.544, 10.064, 10.415], [4.684, 5.372, 12.54], [2.052, 10.632, 15.704], [1.435, 3.337, 11.488], [6.532, 4.335, 15.943], [7.228, 5.728, 17.367], [10.08, 4.77, 14.281], [2.962, 4.501, 18.13]]}, "run_times": ["melt and quench of 2 cells with the learned potential PET-MAD, 64 runs (163 atoms): 2,409 to 5,309 s each on 4 vCPUs (AMD EPYC, Intel Xeon).", "r²SCAN relaxation, 127 runs (163 atoms): 123 to 1,104 s each on 16 vCPUs (AMD EPYC, Intel Xeon).", "HSE06 single point, 4 runs (163 atoms): 705 to 958 s each on 16 vCPUs (AMD EPYC, Intel Xeon)."]}